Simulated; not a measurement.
{"formula": "Bi2Pd2O7", "space_group": "Fd-3m", "property": "dielectric response", "method": {"name": "r²SCAN perturbation theory, at 0 K", "program": "dft", "known_error": "In our tests of r²SCAN on salts of Pb or Bi, without spin–orbit coupling, the electronic permittivity was typically 26% too low where it was over 10 (6 crystals)."}, "notes": ["The indices and the reflectance, at normal incidence, hold well below the gap and above the vibrations, and the polarisability is by Clausius and Mossotti's relation.", "Tensors have x along a and y in the plane of a and b, and a Born tensor is that of the atom at its site's listed position, with a row for each direction of the field. An element's sites are numbered in the structure's order.", "The listed frequencies are harmonic, at Γ and transverse, with each degenerate set given once, and a negative one is imaginary. Stability away from Γ wasn't calculated."], "caution": "Some of these results are doubtful; see the notes after them.", "values": {"static_permittivity": null, "electronic_permittivity": 10.7, "ionic_permittivity": null, "refractive_index": 3.27, "principal_refractive_indices": [3.272, 3.272, 3.272], "birefringence": 0.0, "reflectance_below_the_gap": 0.283, "electronic_polarisability_Å3_per_formula_unit": 25.5, "static_permittivity_tensor": null, "electronic_permittivity_tensor": [[10.7, 0, 0], [0, 10.7, 0], [0, 0, 10.7]], "born_charges_e": [{"site": "Bi", "mean": 4.94, "tensor": [[4.94, 0.25, 0.25], [0.25, 4.94, 0.25], [0.25, 0.25, 4.94]]}, {"site": "Pd", "mean": 2.48, "tensor": [[2.48, -1.07, -1.07], [-1.07, 2.48, -1.07], [-1.07, -1.07, 2.48]]}, {"site": "O1", "mean": -3.32}, {"site": "O2", "mean": -1.92, "tensor": [[-1.53, 0, 0], [0, -2.11, -0.8], [0, -0.8, -2.11]]}], "infrared_active_frequencies_cm-1": [-47, 100, 172, 222, 288, 487, 555], "permittivity_that_each_adds": null, "other_optical_frequencies_cm-1": [-30, 74, 189, 215, 222, 223, 260, 286, 297, 401, 425, 472, 485, 508, 513, 571, 576, 613], "highest_polar_longitudinal_frequency_cm-1": 599}, "structure": {"origin_choice": 2, "cell": {"a": 10.387}, "sites": [["Bi", "16c", 0, 0, 0], ["Pd", "16d", 0.5, 0.5, 0.5], ["O", "8a", 0.125, 0.125, 0.125], ["O", "48f", 0.4192, 0.125, 0.125]], "relaxed_in": "r²SCAN", "starting_structure": "a calculated one from the Alexandria database"}, "ground_state": {"method": "r²SCAN", "program": "dft", "energy_above_hull_meV_per_atom": 27, "magnetic_order": "none"}, "notes_on_the_results": {"notes": ["The least direct gap is only 0.66 eV in r²SCAN, whose gaps are usually too narrow, and spin–orbit coupling is left out, so the electronic permittivity and the figures that follow from it may be far off.", "The static permittivity is too unsure to count as a result. A vibration at Γ is imaginary, at 47i cm⁻¹, so in r²SCAN the crystal would distort, unless zero-point motion or heat holds it. The ions' response holds only at a minimum. Moving the atoms along the vibration at 47i cm⁻¹ would lower the space group to I4_1md, R3m or Ima2, or further, depending on how its components are combined. From the electrons and the real vibrations alone, the static permittivity would be 27.3. That leaves out a polar vibration that came out imaginary or at zero, so a real crystal's value may be far higher for a field along that vibration's dipole.", "The lowest optical vibration's kinetic energy is 44% O, 30% Pd and 26% Bi, and the highest one's 100% O.", "By site, the lowest vibration's kinetic energy is 30% Pd, 26% Bi, 23% O1 and 21% O2.", "The structure's symmetry forbids piezoelectricity.", "The remaining notes are on the crystal's structure and ground state.", "In our tests on compounds of Rh, Ir, Pd, Pt or Au with oxygen or a halogen, so narrow a gap in r²SCAN was typically 45 to 65% narrower than HSE06's, which may itself be too wide."]}, "run_times": {"this_property": ["r²SCAN DFPT Γ-point phonons, permittivity and Born charges with their ground state (22 atoms, 5×5×5 k-mesh, further k-points of its own for the field's response): 2.2 min on 16 vCPUs (Intel Xeon)."]}}